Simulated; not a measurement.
{"formula": "Cu2HgMnS4", "space_group": "I-42m", "property": "relaxed structure and formation energy", "method": {"name": "r²SCAN", "program": "dft", "known_error": "On magnetic metals in our tests, it missed measured formation enthalpies by 0.08 eV per atom and volumes by 2% on average. Its competing phases and elements may have used any of our builds. Put on one zero, their energies agreed within 0.13 meV per atom in nine of ten, but about one magnetic run in fifty ended in another state."}, "notes": ["A learned potential took the relaxation's first steps, and DFT finished it. No distortion of lower symmetry was looked for, except any that an order of spins or orbitals brings, so the crystal may be unstable against one.", "The values with spin–orbit coupling rest on a further run, with no atom moved and the spins started along c. All the others leave it out.", "The hull is built from a list of measured and predicted phases of these elements, in the same method. Most of those were relaxed by a learned potential and then loosely by DFT, which in a few left the potential's cell as it was.", "In our tests the cohesive energies of 22 transition metals missed by 0.4 eV per atom on average, and a compound carries its elements' errors in proportion.", "The states at the Fermi level are averaged over about 0.1 eV.", "Our list of phases has no other structure of this formula, so none was compared.", "Without a U, r²SCAN can turn an insulating sulfide or selenide with moments into a metal, as r²SCAN did GaV₄S₈ in our tests, though most such metals had no gap in HSE06 either.", "r²SCAN can give a metal moments that are too large, or that the real one lacks, and can choose the wrong order."], "values": {"formation_energy_eV_per_atom": -0.455, "energy_above_hull_meV_per_atom": 33, "cohesive_energy_eV_per_atom": 3.37, "band_gap_eV": 0.0, "states_at_fermi_level_per_eV_per_atom": 0.35, "unenhanced_sommerfeld_coefficient_mJ_per_K2_per_mol_of_atoms": 0.83, "density_g_per_cm3": 5.35, "volume_Å3_per_atom": 19.81, "magnetic_order": "ferrimagnetic", "kind_of_order_is_decided_in_this_method": true, "net_moment_μB_per_formula_unit": 3.0, "formation_energy_with_spin_orbit_eV_per_atom": -0.46, "band_gap_with_spin_orbit_eV": 0.0, "states_at_fermi_level_with_spin_orbit_per_eV_per_atom": 0.36, "dimensions_of_bonding": 3, "is_polar": false, "nearest_neighbours_Å": {"Cu–S": 2.27, "Mn–S": 2.29, "Hg–S": 2.56}, "neighbours": {"Cu": "4 S at 2.27 Å [CuS₄ tetrahedron, angles 106 to 116°]", "Hg": "4 S at 2.56 Å [HgS₄ tetrahedron]", "Mn": "4 S at 2.29 Å [MnS₄ tetrahedron, angles 100 to 115°]", "S": "2 Cu at 2.27 Å, 1 Mn at 2.29 Å and 1 Hg at 2.56 Å"}, "shortest_distances_of_other_pairs_Å": {"Cu–Hg": 3.82, "Cu–Mn": 3.82, "Cu–Cu": 3.84, "Hg–Mn": 3.84}, "lowest_mixture_of_other_formulas": [{"formula": "CuMn2S4", "space_group": "Fd-3m", "share_of_atoms": 0.438, "formation_energy_eV_per_atom": -0.788, "structure_is_by_analogy": true}, {"formula": "Cu3S2", "space_group": "P-42_1m", "share_of_atoms": 0.312, "formation_energy_eV_per_atom": -0.267, "structure_is_by_analogy": true}, {"formula": "HgS", "space_group": "P3_221", "share_of_atoms": 0.25, "formation_energy_eV_per_atom": -0.24, "structure_is_from": "the Materials Project"}], "energy_above_that_mixture_meV_per_atom": 33}, "structure": {"cell": {"a": 5.426, "c": 10.763}, "sites": [["Cu", "4d", 0, 0.5, 0.25], ["Hg", "2a", 0, 0, 0], ["Mn", "2b", 0, 0, 0.5], ["S", "8i", 0.2284, 0.2284, 0.3624]], "relaxed_in": "r²SCAN", "before_relaxation": {"source": "a calculated one from the Alexandria database", "space_group": "I-42m", "cell": {"a": 5.455, "c": 10.739}, "sites": [["Cu", "4d", 0, 0.5, 0.25], ["Hg", "2a", 0, 0, 0], ["Mn", "2b", 0, 0, 0.5], ["S", "8i", 0.2223, 0.2223, 0.3639]]}}, "notes_on_the_results": {"notes": ["Through its 4 S, Cu shares corners with 4 Cu (Cu–S–Cu 115°), 4 Hg and 4 Mn. Through its 4 S, Hg shares corners with 8 Cu and 4 Mn. Through its 4 S, Mn shares corners with 8 Cu and 4 Hg.", "The formation energy is relative to fcc Cu, solid Hg, antiferromagnetic δ-Mn (lower in r²SCAN than its usual form) and orthorhombic S₈."]}, "run_times": {"relaxation_and_ground_state": ["The learned potential PET-OMat, first guess at the structure, which DFT may not use (8 atoms): 8 s on 4 vCPUs (AMD EPYC).", "r²SCAN single point, 8 runs (spin-polarised): from 12 s (8 atoms, 147 k-points, light settings) to 73 s (16 atoms, 144 k-points, light settings) on 4 vCPUs (Intel Xeon), summing to 4.4 min.", "r²SCAN single point, 4 runs (spin-polarised): from 14 s (16 atoms, 144 k-points, light settings) to 1.7 min (32 atoms, 128 k-points, light settings) on 16 vCPUs (Intel Xeon), summing to 3.5 min.", "r²SCAN relaxation, 4 runs (spin-polarised): from 14 s (8 atoms, 245 k-points, 5 steps) to 79 s (16 atoms, 120 k-points, 6 steps) on 16 vCPUs (Intel Xeon), summing to 2.8 min.", "r²SCAN single point with band energies, 2 runs (8 atoms, 600 k-points, spin-polarised): 25 s (bands at 26 k-points) and 49 s (bands at 251 k-points) on 16 vCPUs (Intel Xeon).", "r²SCAN single point with density of states (8 atoms, 128 k-points, 1,024-point k-mesh for the density of states, spin-polarised): 39 s on 16 vCPUs (Intel Xeon).", "r²SCAN+SOC single point with density of states (8 atoms, 128 k-points, 1,024-point k-mesh for the density of states): 46 s on 16 vCPUs (Intel Xeon).", "Together these used 2.7 vCPU-hours."]}}